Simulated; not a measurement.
{"formula": "Sr2Rh2CuGe3", "space_group": "Amm2", "property": "plasma frequency and Fermi velocity", "method": {"name": "r²SCAN", "program": "The DFT code and BoltzTraP2 26.3.1", "known_error": "In our tests on 28 metals, its plasma frequencies missed the measured ones by 13% in the median and were mostly too high, most of all in the magnets Fe and FeSn, at 1.7 and 2.6 times the measured."}, "notes": ["BoltzTraP2 interpolated the bands from 216 irreducible k-points. The sums over the Fermi surface are at 300 K, without spin–orbit coupling. The plasma frequency is Drude's, unscreened. All electrons are taken to have one mean free path λ, which isn't calculated. Correlations that make electrons heavier are left out."], "structure": {"cell": {"a": 4.241, "b": 4.322, "c": 17.488}, "sites": [["Sr", "2a", 0, 0, 0], ["Sr", "2b", 0.5, 0, 0.206], ["Rh", "2a", 0, 0, 0.3513], ["Rh", "2b", 0.5, 0, 0.8528], ["Cu", "2a", 0, 0, 0.637], ["Ge", "2a", 0, 0, 0.7794], ["Ge", "2b", 0.5, 0, 0.4236], ["Ge", "2b", 0.5, 0, 0.5731]], "relaxed_in": "r²SCAN", "starting_structure": "a calculated one, made by putting other elements into a structure from the Materials Project or the Crystallography Open Database and relaxing it with the learned potential PET-OMat"}, "values": {"plasma_frequency_eV": 3.14, "rms_fermi_velocity_1e5_m_per_s": 3.81, "resistivity_times_mean_free_path_1e-16_ohm_m2": 21.0, "lowest_plasma_frequency_eV": 2.8, "highest_plasma_frequency_eV": 3.6, "resistivity_times_mean_free_path_along_best_axis_1e-16_ohm_m2": 17.3, "resistivity_times_mean_free_path_along_worst_axis_1e-16_ohm_m2": 23.8}, "ground_state": {"method": "r²SCAN", "program": "dft", "energy_above_hull_meV_per_atom": 27, "magnetic_order": "none"}, "notes_on_the_results": {"notes": ["The plasma frequency is 3.60 eV along c, 2.98 along a and 2.80 along b, with a root mean square of 3.14. On their own k-mesh, these sums have 0.52 states per eV and atom at the Fermi level.", "The resistivity times λ is 17.3 × 10⁻¹⁶ Ω m² along c, 23.3 along a and 23.8 along b, with a harmonic mean of 21.0."]}, "run_times": {"this_property": ["r²SCAN single point with band energies (8 atoms, 270 k-points, bands at 88 k-points): 45 s on 4 vCPUs (AMD EPYC).", "r²SCAN single point with band energies, 2 runs (8 atoms, 270 k-points): 13 s (bands at 216 k-points) and 27 s (bands at 320 k-points) on 16 vCPUs (AMD EPYC).", "BoltzTraP2, band interpolation and Boltzmann transport, 2 runs (8 atoms, 7 bands): 4 s (88 irreducible k-points) and 4 s (216 irreducible k-points) on 4 vCPUs (AMD EPYC).", "Together these used 14 vCPU-minutes."]}}